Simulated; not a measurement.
{"formula": "Sr2P2Se6", "space_group": "R-3", "property": "phonon spectrum", "method": {"name": "harmonic phonons by finite displacements in r²SCAN+rVV10", "program": "Our DFT code for the forces and phonopy 4.13 for the interpolation, with our own scripts for the force constants and sums", "known_error": "In our tests of r²SCAN, 11 of 136 crystals with a measured structure had an imaginary mode, and in 7 crystals whose lowest mode was at 20i to 73i cm⁻¹, VASP's lay within 9 cm⁻¹ of it."}, "notes": ["The force constants are from frozen waves at 4 distinct wavevectors, on a superlattice that is at least 13 Å across.", "The LO–TO splitting is from Born charges and ε∞ found by perturbation theory in our DFT code with r²SCAN.", "The zone's boundary is listed only where a wave doubles the cell.", "The dispersion's lines are in the reciprocal axes of the conventional cell, and run from Γ up to the wave that doubles the primitive cell. A point with * is interpolated, which is least sure for the lowest branches, and can make a real mode imaginary. At ζ = 0 the longitudinal modes have their shift for that direction.", "A negative frequency is an imaginary one.", "Wavevectors q are in the reciprocal axes of the conventional cell.", "The remaining notes are on the crystal's structure and ground state.", "The gap in r²SCAN+rVV10 is typically 20 to 30% too narrow, by our tests."], "caution": "Some of these results are doubtful; see the notes after them.", "values": {"has_imaginary_modes": true, "most_imaginary_frequency_cm-1": -14, "most_imaginary_at": "q = (1/2, 0, 1/2)", "highest_frequency_cm-1": 497, "optical_frequencies_at_gamma_cm-1": [50, 57, 57, 84, 94, 94, 95, 95, 108, 108, 111, 113, 128, 133, 133, 155, 155, 166, 166, 181, 219, 310, 454, 454, 458, 458, 497], "frequencies_at_zone_boundary_cm-1": {"q = (1/2, 0, 1/2)": [-14, 27, 46, 54, 57, 61, 62, 86, 89, 93, 105, 105, 113, 117, 124, 132, 139, 146, 157, 159, 163, 169, 173, 218, 303, 454, 454, 462, 470, 493], "q = (0, 1/2, 1)": [8, 28, 43, 49, 60, 62, 72, 84, 89, 100, 101, 104, 112, 116, 124, 132, 139, 145, 155, 160, 166, 169, 174, 218, 304, 455, 455, 461, 471, 493], "q = (0, 0, 3/2)": [14, 14, 36, 51, 64, 64, 88, 90, 90, 92, 92, 111, 111, 115, 115, 123, 132, 132, 153, 153, 168, 168, 188, 218, 318, 452, 452, 462, 462, 495]}, "dispersion_cm-1": {"(ζ, 0, 0)": {"ζ = 0": [0, 0, 0, 50, 57, 57, 84, 94, 95, 95, 95, 108, 111, 113, 123, 128, 133, 133, 155, 165, 166, 166, 181, 219, 310, 454, 454, 458, 471, 497], "ζ = 1/2*": [-11, 27, 44, 55, 58, 61, 63, 85, 89, 95, 104, 105, 113, 117, 125, 132, 139, 146, 157, 159, 164, 169, 174, 218, 303, 453, 457, 461, 470, 493], "ζ = 3/4*": [20, 24, 33, 56, 60, 69, 70, 86, 90, 96, 98, 100, 115, 116, 121, 131, 136, 139, 156, 157, 166, 168, 182, 218, 310, 452, 455, 462, 466, 494], "ζ = 3/2": [8, 28, 43, 49, 60, 62, 72, 84, 89, 100, 101, 104, 112, 116, 124, 132, 139, 145, 155, 160, 166, 169, 174, 218, 304, 455, 455, 461, 471, 493]}, "(ζ, ζ, 0)": {"ζ = 0": [0, 0, 0, 50, 57, 57, 84, 94, 95, 95, 95, 108, 111, 113, 123, 128, 133, 133, 155, 165, 166, 166, 181, 219, 310, 454, 454, 458, 471, 497], "ζ = 1/3*": [23, 33, 38, 53, 59, 60, 63, 81, 82, 101, 103, 110, 112, 115, 132, 136, 139, 147, 152, 153, 168, 170, 173, 218, 303, 453, 460, 460, 467, 493], "ζ = 1/2": [8, 28, 43, 49, 60, 62, 72, 84, 89, 100, 101, 104, 112, 116, 124, 132, 139, 145, 155, 160, 166, 169, 174, 218, 304, 455, 455, 461, 471, 493]}, "(0, 0, ζ)": {"ζ = 0": [0, 0, 0, 50, 57, 57, 94, 94, 95, 95, 95, 108, 108, 113, 113, 128, 133, 133, 155, 155, 166, 166, 184, 219, 316, 454, 454, 458, 458, 497], "ζ = 3/4*": [10, 10, 25, 51, 60, 60, 91, 92, 92, 94, 94, 109, 109, 113, 115, 126, 133, 133, 154, 154, 167, 167, 186, 219, 317, 453, 453, 460, 460, 496], "ζ = 3/2": [14, 14, 36, 51, 64, 64, 88, 90, 90, 92, 92, 111, 111, 115, 115, 123, 132, 132, 153, 153, 168, 168, 188, 218, 318, 452, 452, 462, 462, 495]}}, "density_of_states": {"bin_width_cm-1": 25, "percent_of_modes": [4, 6, 13, 11, 14, 11, 15, 2, 3, 0, 0, 0, 3, 0, 0, 0, 0, 0, 13, 3], "percent_imaginary": 0.1}, "mean_frequency_cm-1": null, "zero_point_energy_meV_per_atom": null, "vibrational_entropy_J_per_K_mol_atoms": null, "isochoric_heat_capacity_J_per_K_mol_atoms": null}, "structure": {"cell": {"a": 6.963, "c": 20.045}, "sites": [["Sr", "6c", 0, 0, 0.2091], ["P", "6c", 0, 0, 0.4446], ["Se", "18f", 0.0063, 0.4334, 0.7478]], "relaxed_in": "r²SCAN+rVV10", "starting_structure": "a guess, made by putting other elements into another crystal's structure, and relaxing or resizing it with learned potentials"}, "ground_state": {"method": "r²SCAN+rVV10", "program": "our DFT code", "energy_above_hull_meV_per_atom": 88, "magnetic_order": "none"}, "notes_on_the_results": {"notes": ["There are imaginary modes at 1 of the 4 wavevectors that were calculated. The lowest calculated mode is 14i cm⁻¹ at q = (1/2, 0, 1/2). It has 66% of its kinetic energy on Se and 28% on Sr, and moves the atoms mostly perpendicular to c. Se moves furthest. So the crystal would probably distort at 0 K, unless zero-point motion prevents it. Heat can make such a structure stable, which harmonic phonons can't show.", "The optical frequencies at Γ are without the shift of the longitudinal modes, which takes none above the highest.", "The sums over the modes don't count as values, since they need every mode to be real. With every imaginary mode, which is 0.1% of all, taken as a real one of the same size, the sums over the zone give a mean frequency of 175 cm⁻¹, a zero-point energy of 32.5 meV per atom, and at 298 K an entropy of 38.4 and a heat capacity of 22.9 J/(K·mol of atoms). The lowest gap in the spectrum runs from 188 to 218 cm⁻¹.", "The remaining notes are on the crystal's structure and ground state.", "The crystal lies 88 meV per atom above another structure of this formula, a measured one (COD 1536185) in space group P2_1/c."]}, "run_times": {"this_property": ["Our DFT code, r²SCAN+rVV10 single point, 11 runs (10 atoms, 4×4×4 k-mesh): 10 to 20 s each on 4 vCPUs (AMD EPYC), summing to 3.3 min.", "Our DFT code, r²SCAN+rVV10 single point, 37 runs (20 atoms, 32 k-points): 9 to 35 s each on 16 vCPUs, summing to 8.8 min.", "Our DFT code, r²SCAN DFPT permittivity and Born charges with their ground state (10 atoms, 4×4×4 k-mesh, further k-points of its own for the field's response): 40 s on 16 vCPUs (Intel Xeon).", "phonopy, phonon spectrum and thermal properties from given force constants (10 atoms): 3 s on 4 vCPUs (AMD EPYC).", "phonopy, phonon density of states from given force constants (10 atoms): 2 s on 4 vCPUs (AMD EPYC).", "phonopy, phonon dispersion from given force constants (10 atoms): 1 s on 4 vCPUs (AMD EPYC).", "Together these used 2.8 vCPU-hours."]}}